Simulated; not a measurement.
{"formula": "RaSb2F12", "space_group": "C2", "property": "Mössbauer parameters", "of": {"nucleus": "121Sb"}, "method": {"name": "r²SCAN+rVV10", "program": "dft", "known_error": "In our tests its isomer shifts missed 16 measured ones by 0.5 mm/s on average, and its quadrupole couplings missed 83 measured ones of various elements, three of them Sb's, by 10% in the median."}, "notes": ["The parameters are for atoms at rest. Velocities are for the γ ray of 37.13 keV. The coupling is eQVzz, for the ground level's tabulated quadrupole moment Q of −543 mb (Stone, IAEA, INDC(NDS)-0833, 2021).", "The isomer shift is against InSb, from the density at the nucleus by a straight line that is fitted to the measured shifts of 16 sites. In our tests that line put InSb itself at +0.47 mm/s, and not at zero. How well it ranks similar crystals hasn't been tested.", "Spin–orbit coupling is left out, which can move the gradients at and beside Sb. In our tests it moved some heavy elements' by next to nothing, and Bi's in Bi₂Se₃ by over half.", "The remaining notes are on the crystal's structure and ground state.", "Nearly all the compounds of Ra from which the hull is built are copies of like elements' compounds, so a missing competing phase is likelier than usual.", "The gap of a halide in r²SCAN+rVV10 is typically 25 to 35% too narrow, by our tests."], "structure": {"cell": {"a": 4.987, "b": 9.894, "c": 9.735, "beta": 100.08}, "sites": [["Ra", "2a", 0, 0, 0], ["Sb", "4c", 0.0182, 0.2987, 0.7314], ["F", "4c", 0.0821, 0.4415, 0.1501], ["F", "4c", 0.1491, 0.1529, 0.6426], ["F", "4c", 0.1788, 0.9108, 0.2805], ["F", "4c", 0.2117, 0.3661, 0.4236], ["F", "4c", 0.2378, 0.2385, 0.9073], ["F", "4c", 0.244, 0.691, 0.7912]], "relaxed_in": "r²SCAN+rVV10", "starting_structure": "a guess, made by putting other elements into another crystal's structure, with its cell estimated from like compounds, by learned potentials and a fit to DFT's volumes"}, "values": {"sites": {"Sb": {"isomer_shift_mm_per_s": 9.76, "quadrupole_coupling_mm_per_s": -0.96, "Vzz_1e21_V_per_m2": 2.19, "asymmetry": 0.78, "Vzz_axis": "at 71° to its shortest bond (to F)"}}}, "ground_state": {"method": "r²SCAN+rVV10", "program": "dft", "energy_above_hull_meV_per_atom": 0, "magnetic_order": "none"}, "notes_on_the_results": {"notes": ["By Löwdin's projections, Sb's valence shell holds 0.87 s and 1.46 p electrons, of which the p orbital along the axis of Vzz holds 0.49 electrons, and the two across it 0.49 each on average. These counts move charge from anions to cations, so they compare only between sites with like neighbours, and to about 0.03 electron. In our tests an imbalance of under 0.2 electron followed the gradient poorly. In a few test crystals an s electron was worth about −19 mm/s of shift, and a p electron +1.", "The remaining notes are on the crystal's structure and ground state.", "The crystal's relaxation began in space group P1 with 15 atoms in the primitive cell, and ended within 0.03 Å of the higher symmetry of space group C2."]}, "run_times": {"this_property": ["r²SCAN+rVV10 single point with electric field gradients (15 atoms, 192 k-points): 45 s on 16 vCPUs (Intel Xeon).", "r²SCAN+rVV10 single point (15 atoms, 192 k-points): 59 s on 16 vCPUs (Intel Xeon).", "Together these used 28 vCPU-minutes."]}}